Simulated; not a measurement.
{"material": "amorphous SiO₂/largely crystalline HfO₂ with an oxide layer of 50% Be and 50% Ge", "family": "dipole layers between amorphous silica and largely crystalline hafnia", "design": {"dopant": "Be", "codopant": "Ge", "share": 50}, "added_cations_1e14_per_cm2": {"Be": 3.63, "Ge": 3.63}, "method": "Learned potentials made this structure. NEP89 quenched the two films, and PET-MAD relaxed them, and then, with every mass set to 25 u, melted the middle of the stack at 5000 K, held it at 3200 K for 4.5 ps, cooled it to 1400 K in 9 ps and then to 100 K, and relaxed it. r²SCAN at 500 eV (PAW, Γ point, dipole correction) then relaxed it for up to 12 steps, towards 0.12 eV/Å. Atoms tagged 0 stayed where the potentials put them, and those tagged 2 moved as one body. The undoped stacks' and crystalline oxides' values were calculated beforehand in the DFT code, with the same PAW files. A threshold shift is the vacuum step of a blank, which is the same stack with a layer of HfO₂, less this stack's.", "check_against_measurements": "This method missed its check: for six elements, differences between mean shifts were 0.32 V off, where 0.25 was allowed and predicting no change gives 0.44. That supports a large change's direction, and not its size. The other quantities are unchecked. No measured shift was compared for Be. No measured shift was compared for Ge.", "limits": "There is no silicon channel, gate metal or fixed charge, and the layer was put at the interface by hand. The potentials have no explicit long-range electrostatics. PET-MAD's energies favour large dipoles more than r²SCAN's do, so it probably exaggerates differences between layers. The slab's free faces can set its gap. The melt's height is fixed by an assumed volume for each oxide, which the added thickness mostly repeats.", "note": "This is one small glass. Its step scatters from glass to glass by 0.6 to 1.2 V, depending on the layer, so only the mean of many is a prediction. A state's shares are as the DFT code divides it among the atoms, and another division would give other shares.", "zero_of_the_shifts": "The blank only adds HfO₂ to HfO₂, which should shift nothing, yet its vacuum step lies 0.26 ± 0.05 V from that of the stack with no layer, for an unknown cause. So the zero of these shifts is unsure by about that much, and those from the blank were mostly more negative than the measured ones.", "threshold_shift_of_all_cells_V": {"mean": 0.158, "standard_error": 0.072, "cells": 126, "mean_from_the_stack_with_no_layer": 0.423}, "r2SCAN": {"vacuum_step_hafnia_less_silica_eV": -2.651, "slab_gap_eV": 2.616, "highest_filled_state_shares": {"O": 0.94, "Si": 0.06, "Hf": 0.0, "Ge": 0.0, "Be": 0.0}, "lowest_empty_state_shares": {"O": 0.41, "Si": 0.0, "Hf": 0.58, "Ge": 0.01, "Be": 0.0}, "threshold_shift_V": 1.361, "largest_force_left_eV_per_angstrom": 0.113, "dopants": {"Be": {"effective_coordination_number": 3.38, "oxygen_bond_angstrom": 1.587, "share_of_its_oxygens_on_Si": 0.17, "share_of_its_oxygens_on_Hf": 0.75}, "Ge": {"effective_coordination_number": 4.03, "oxygen_bond_angstrom": 1.765, "share_of_its_oxygens_on_Si": 0.56, "share_of_its_oxygens_on_Hf": 0.38}}, "Si_O_Si_bridges": 41, "oxygens_on_one_Si": 13, "O_O_bonds": 0}, "structure_from_the_learned_potentials": {"cell_angstrom": [10.5, 10.5, 28.0], "elements": "O Si O Si O O O Si Si Si Si O O O O O O O Si O O O O O O O O Si Si O O O Si Si Si Si O O O O O Si O Si Si O O Si O O O Si Si Si O O Si O O O O O O O O O O Si Si O O Si O O O Hf Hf O O O O Hf Hf O O Hf O O O Hf Hf O Hf O O O O O O Hf Hf Hf O Hf Hf O O O O O O O O O Hf Hf Hf O O O O Hf Hf O O O Hf O O Hf O Hf Hf O Hf O O O O Hf O O O O O Ge Be O O Be O O O O Be O Be Ge Ge O O O O Ge", "tags": "00011100100010000111001100100010110000110000111000011111110011111011111012211122112222122111112111222211121111111112222122222211112121212212222211111111111111111111", "positions_angstrom": [[5.39, 8.342, 5.7], [2.246, 3.444, 5.784], [2.34, 6.485, 7.768], [3.771, 7.943, 10.94], [9.139, 5.414, 10.715], [6.397, 1.256, 12.442], [1.194, 2.421, 5.066], [0.856, 8.887, 6.282], [9.326, 4.925, 8.609], [4.861, 2.137, 6.398], [2.404, 6.354, 6.139], [0.125, 1.775, 7.391], [9.629, 9.826, 10.262], [1.341, 10.381, 5.845], [5.27, 7.155, 8.015], [6.27, 3.005, 6.41], [5.158, 4.375, 8.259], [0.228, 7.264, 15.102], [2.425, 2.228, 10.889], [3.829, 6.457, 11.635], [3.773, 2.955, 5.491], [7.704, 4.504, 8.294], [7.868, 3.089, 11.157], [8.593, 10.103, 12.709], [3.962, 6.274, 5.77], [1.108, 8.76, 7.88], [2.742, 8.09, 9.735], [6.443, 4.4, 7.263], [5.823, 9.786, 6.314], [7.312, 9.922, 5.725], [7.439, 0.621, 10.073], [1.628, 7.661, 5.544], [3.883, 6.055, 13.199], [6.631, 6.07, 14.211], [0.986, 2.712, 8.371], [5.941, 8.342, 8.871], [6.418, 5.698, 6.271], [5.719, 9.681, 7.942], [0.808, 9.821, 12.186], [1.943, 2.814, 12.356], [4.353, 1.982, 7.95], [0.433, 1.247, 5.888], [5.031, 0.62, 5.84], [8.786, 10.09, 6.277], [9.768, 9.458, 11.827], [5.206, 8.358, 10.326], [3.315, 8.885, 12.197], [1.553, 7.498, 8.781], [9.752, 8.802, 6.014], [9.444, 0.815, 5.426], [1.853, 4.984, 5.449], [0.964, 6.261, 14.035], [10.217, 6.594, 11.228], [2.386, 10.193, 12.336], [2.987, 0.744, 11.242], [2.546, 6.533, 13.992], [6.861, 1.816, 10.981], [5.665, 2.462, 10.156], [0.121, 3.906, 9.018], [8.699, 10.322, 7.893], [7.508, 8.488, 9.301], [9.774, 6.179, 7.847], [5.174, 6.852, 13.902], [0.609, 6.915, 9.964], [1.368, 1.889, 9.708], [2.088, 3.343, 7.383], [0.526, 5.995, 12.502], [8.292, 9.934, 9.374], [4.621, 3.082, 9.115], [4.23, 4.536, 13.557], [3.008, 2.736, 15.267], [5.295, 6.881, 6.414], [8.689, 2.672, 17.006], [7.926, 0.534, 22.93], [7.598, 9.284, 21.116], [4.946, 5.69, 18.825], [4.69, 3.875, 15.434], [6.169, 8.918, 17.038], [10.367, 0.539, 22.879], [5.07, 9.29, 20.92], [9.491, 7.858, 11.891], [2.252, 3.762, 17.624], [1.236, 4.034, 21.405], [2.675, 4.033, 22.932], [5.117, 7.539, 22.878], [9.072, 5.784, 22.505], [6.328, 3.977, 19.257], [7.926, 4.034, 22.934], [2.349, 2.284, 21.117], [7.556, 4.157, 17.49], [9.622, 1.146, 15.835], [0.736, 2.504, 17.149], [7.677, 7.483, 17.493], [5.864, 0.546, 19.183], [2.676, 0.533, 22.931], [9.426, 0.515, 17.976], [1.01, 9.001, 17.063], [1.099, 0.498, 19.261], [7.598, 2.285, 21.118], [3.821, 5.783, 22.506], [3.822, 9.282, 22.505], [6.486, 4.036, 21.406], [6.371, 5.857, 17.431], [10.246, 5.85, 18.838], [10.24, 9.228, 18.628], [2.348, 9.284, 21.117], [3.73, 4.092, 19.061], [8.965, 4.162, 19.009], [9.122, 8.654, 16.86], [3.743, 5.006, 16.707], [6.56, 4.707, 15.077], [5.754, 2.952, 16.982], [7.245, 5.778, 12.73], [9.052, 5.77, 16.966], [4.981, 2.367, 18.795], [1.235, 0.534, 21.406], [9.072, 2.285, 22.507], [10.367, 4.039, 22.875], [10.321, 2.291, 20.921], [5.918, 9.655, 14.175], [7.927, 7.534, 22.931], [1.236, 7.534, 21.403], [9.072, 9.284, 22.506], [2.676, 7.533, 22.929], [10.32, 9.293, 20.919], [10.32, 5.793, 20.92], [5.07, 9.196, 18.796], [7.078, 7.316, 15.231], [3.838, 7.326, 18.752], [2.485, 7.754, 17.35], [2.348, 5.783, 21.117], [10.032, 2.351, 18.705], [6.486, 7.534, 21.405], [1.176, 5.855, 17.268], [6.485, 0.534, 21.405], [2.547, 0.418, 13.791], [7.599, 5.783, 21.119], [10.367, 7.539, 22.876], [3.166, 1.867, 18.086], [3.821, 2.283, 22.507], [5.071, 2.29, 20.923], [5.116, 4.038, 22.878], [5.117, 0.536, 22.877], [5.07, 5.793, 20.921], [9.01, 7.493, 19.054], [8.287, 4.494, 12.068], [2.425, 0.511, 18.426], [1.082, 7.559, 19.239], [3.908, 8.108, 15.942], [10.476, 5.912, 16.112], [9.101, 3.954, 13.435], [3.256, 9.71, 18.187], [6.339, 7.588, 19.283], [0.324, 2.279, 14.484], [10.37, 8.761, 15.822], [7.862, 1.127, 14.927], [10.314, 3.728, 14.213], [7.219, 0.225, 13.612], [2.01, 2.064, 13.992], [3.367, 3.324, 10.128], [10.343, 10.081, 15.075], [0.553, 4.91, 14.896], [1.018, 4.037, 19.239], [5.541, 8.44, 15.377]]}, "structure_after_r2SCAN": {"cell_angstrom": [10.5, 10.5, 28.0], "elements": "O Si O Si O O O Si Si Si Si O O O O O O O Si O O O O O O O O Si Si O O O Si Si Si Si O O O O O Si O Si Si O O Si O O O Si Si Si O O Si O O O O O O O O O O Si Si O O Si O O O Hf Hf O O O O Hf Hf O O Hf O O O Hf Hf O Hf O O O O O O Hf Hf Hf O Hf Hf O O O O O O O O O Hf Hf Hf O O O O Hf Hf O O O Hf O O Hf O Hf Hf O Hf O O O O Hf O O O O O Ge Be O O Be O O O O Be O Be Ge Ge O O O O Ge", "tags": "00011100100010000111001100100010110000110000111000011111110011111011111012211122112222122111112111222211121111111112222122222211112121212212222211111111111111111111", "positions_angstrom": [[5.39, 8.342, 5.7], [2.246, 3.444, 5.784], [2.34, 6.485, 7.768], [3.846, 7.842, 10.88], [9.196, 5.334, 10.514], [6.545, 1.285, 12.397], [1.194, 2.421, 5.066], [0.856, 8.887, 6.282], [9.332, 4.926, 8.579], [4.861, 2.137, 6.398], [2.404, 6.354, 6.139], [0.125, 1.775, 7.391], [9.699, 9.584, 10.147], [1.341, 10.381, 5.845], [5.27, 7.155, 8.015], [6.27, 3.005, 6.41], [5.158, 4.375, 8.259], [0.591, 6.971, 14.746], [2.514, 2.114, 10.853], [4.06, 6.296, 11.387], [3.773, 2.955, 5.491], [7.704, 4.504, 8.294], [8.142, 2.816, 10.87], [8.749, 10.097, 12.506], [3.962, 6.274, 5.77], [1.108, 8.76, 7.88], [2.755, 8.032, 9.747], [6.443, 4.4, 7.263], [5.823, 9.786, 6.314], [7.312, 9.922, 5.725], [7.419, 0.36, 10.097], [1.628, 7.661, 5.544], [4.196, 5.712, 12.877], [6.945, 5.804, 13.879], [0.986, 2.712, 8.371], [5.941, 8.342, 8.871], [6.418, 5.698, 6.271], [5.719, 9.681, 7.942], [0.95, 9.725, 11.971], [2.026, 2.663, 12.33], [4.353, 1.982, 7.95], [0.433, 1.247, 5.888], [5.031, 0.62, 5.84], [8.786, 10.09, 6.277], [9.912, 9.32, 11.72], [5.244, 8.411, 10.325], [3.38, 8.692, 12.19], [1.553, 7.498, 8.781], [9.752, 8.802, 6.014], [9.444, 0.815, 5.426], [1.853, 4.984, 5.449], [1.238, 5.896, 13.692], [10.241, 6.497, 11.126], [2.512, 10.051, 12.242], [3.099, 0.621, 11.153], [2.832, 6.019, 13.683], [6.968, 1.688, 10.853], [5.805, 2.427, 10.07], [0.121, 3.906, 9.018], [8.699, 10.322, 7.893], [7.531, 8.348, 9.208], [9.787, 6.128, 7.744], [5.448, 6.535, 13.644], [0.542, 6.957, 9.875], [1.422, 1.878, 9.688], [2.088, 3.343, 7.383], [0.68, 5.744, 12.2], [8.336, 9.768, 9.324], [4.682, 3.058, 9.11], [4.686, 4.21, 13.141], [3.212, 2.666, 15.051], [5.295, 6.881, 6.414], [9.215, 2.392, 16.51], [8.479, 0.265, 22.466], [8.151, 9.015, 20.653], [5.422, 5.378, 18.346], [5.11, 3.524, 15.013], [6.514, 8.636, 16.554], [10.92, 0.27, 22.415], [5.622, 9.021, 20.457], [9.602, 7.722, 11.943], [2.768, 3.449, 17.196], [1.788, 3.764, 20.942], [3.228, 3.763, 22.468], [5.669, 7.269, 22.415], [9.625, 5.515, 22.042], [6.852, 3.684, 18.777], [8.479, 3.764, 22.47], [2.902, 2.014, 20.654], [8.038, 3.884, 16.978], [9.646, 0.452, 15.652], [1.295, 2.167, 16.857], [8.124, 7.28, 17.034], [6.382, 0.251, 18.723], [3.229, 0.264, 22.468], [9.748, 0.283, 17.837], [1.368, 8.716, 16.625], [1.625, 0.177, 18.809], [8.151, 2.016, 20.654], [4.373, 5.514, 22.043], [4.374, 9.013, 22.042], [7.038, 3.766, 20.943], [6.897, 5.611, 17.035], [10.738, 5.583, 18.393], [10.713, 9.009, 18.261], [2.901, 9.015, 20.653], [4.245, 3.773, 18.645], [9.456, 3.93, 18.518], [9.416, 8.726, 16.423], [4.333, 4.725, 16.329], [6.957, 4.447, 14.754], [6.248, 2.638, 16.515], [7.436, 5.51, 12.375], [9.485, 5.573, 16.532], [5.517, 2.063, 18.338], [1.788, 0.265, 20.942], [9.625, 2.015, 22.043], [10.92, 3.77, 22.412], [10.874, 2.022, 20.458], [6.045, 9.317, 13.675], [8.48, 7.264, 22.467], [1.789, 7.265, 20.94], [9.624, 9.014, 22.042], [3.229, 7.263, 22.466], [10.873, 9.024, 20.456], [10.872, 5.524, 20.456], [5.529, 8.92, 18.346], [7.442, 7.082, 14.801], [4.357, 7.038, 18.29], [2.892, 7.497, 16.974], [2.901, 5.513, 20.653], [10.513, 2.137, 18.281], [7.038, 7.265, 20.942], [1.633, 5.582, 16.829], [7.038, 0.264, 20.941], [2.724, 0.256, 13.701], [8.151, 5.514, 20.656], [10.92, 7.27, 22.412], [3.714, 1.548, 17.651], [4.374, 2.014, 22.044], [5.624, 2.02, 20.459], [5.669, 3.769, 22.414], [5.67, 0.266, 22.414], [5.622, 5.523, 20.458], [9.544, 7.271, 18.535], [8.489, 4.218, 11.794], [2.917, 0.23, 17.942], [1.606, 7.302, 18.81], [4.207, 7.809, 15.512], [10.874, 5.639, 15.737], [9.266, 3.692, 13.185], [3.698, 9.404, 17.735], [6.894, 7.399, 18.811], [0.39, 1.935, 14.388], [10.79, 8.502, 15.369], [7.853, 0.579, 14.88], [10.412, 3.368, 14.052], [7.296, 0.011, 13.354], [2.084, 1.856, 13.934], [3.473, 3.247, 10.176], [10.655, 9.77, 14.548], [0.772, 4.577, 14.563], [1.522, 3.814, 18.813], [5.822, 8.124, 14.932]]}, "run_times": ["melt and quench of 2 cells with the learned potential PET-MAD, 64 runs (164 atoms): 3,076 to 6,267 s each on 4 vCPUs (AMD EPYC).", "r²SCAN relaxation, 128 runs (164 atoms): 103 to 547 s each on 16 vCPUs (AMD EPYC, Intel Xeon).", "HSE06 single point, 4 runs (164 atoms): 415 to 1,285 s each on 16 vCPUs (AMD EPYC, Intel Xeon)."]}